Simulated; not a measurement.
{"formula": "CdGaSbSe", "space_group": "R3m", "property": "point defect", "of": {"defect": "N on Se's site"}, "method": {"name": "r²SCAN+rVV10 supercell at one k-point, searched from several starting structures in PBEsol, corrected for its size, and set against HSE06's band edges", "program": "VASP 6.6.1, with our DFT code for the band edges and the permittivity, and pydefect 0.10.1 for the correction", "known_error": "Twenty-four acceptors' levels were 0.26 eV from measured ones on average, and mostly too deep; formation energies were 0.5 eV off for Schottky and Frenkel pairs, nearly all in halides, and a like calculation of neutral oxygen vacancies was 0.8 eV off."}, "notes": ["Charges from +1 to −1 were calculated, in a supercell of 48 atoms whose images lie 11.4 Å apart. There, at one mean-value k-point, away from Γ, VASP relaxed ten defect structures with PBEsol, and then, with r²SCAN+rVV10, the best at each charge that the defect held. A relaxation stops, often at its first step in the second functional, once it is predicted to gain under 4 meV more in the first or 8 meV in the second, and that gain is counted. One that runs out of steps may have up to 50 meV left. The size correction (after Kumagai and Oba) uses a static permittivity of 12.5 to 12.9 by axis.", "N₂ is taken as no richer than at 1000 K and 1 bar, and all else is at 0 K.", "Only the nearest neighbours are listed, so longer bonds may be left out.", "The remaining notes are on the crystal's structure and ground state.", "Without spin–orbit coupling, a narrow gap in r²SCAN+rVV10 of a compound of Sb, Te, Hg or Tl can be too wide as well as too narrow.", "With spin–orbit coupling a gap in r²SCAN+rVV10 is usually too narrow, so it needn't be nearer the real one than the gap without."], "caution": "Some of these results are doubtful; see the notes after them.", "values": {"host_band_gap_eV": 0.97, "stable_charges": [0, -1], "transition_levels": [{"charges": "0/-1", "above_valence_band_eV": 0.03, "below_conduction_band_eV": 0.94, "kind": "shallow acceptor"}], "formation_energy_with_fermi_level_at_valence_band_top_eV": {"0": 2.21, "-1": 2.23}, "formation_energy_with_fermi_level_in_mid_gap_eV": 1.75, "growth_for_these_energies": {"favours_the_defect": "most", "chemical_potentials_from_elements_at_0_K_eV": {"N": -1.03, "Se": -1.31}, "in_equilibrium_with": ["the phases into which the crystal would decompose, in its place", "solid CdSe from the Materials Project", "solid GaSb from the Materials Project", "solid CdSb from the Materials Project", "solid GaN from the Materials Project"]}}, "structure": {"cell": {"a": 4.305, "c": 21.238}, "sites": [["Cd", "3a", 0, 0, 0], ["Ga", "3a", 0, 0, 0.4956], ["Sb", "3a", 0, 0, 0.8692], ["Se", "3a", 0, 0, 0.3799]], "relaxed_in": "r²SCAN+rVV10", "starting_structure": "a guess, made by putting other elements into a structure that a learned potential had relaxed, and scaling its cell"}, "ground_state": {"method": "r²SCAN+rVV10", "program": "our DFT code", "energy_above_hull_meV_per_atom": 13, "magnetic_order": "none"}, "notes_on_the_results": {"notes": ["Aligned by the mean electrostatic potential, HSE06's valence-band top lies 0.16 eV below r²SCAN+rVV10's, and its conduction-band bottom 0.21 eV above r²SCAN+rVV10's, whose gap is 0.59 eV with the supercell's settings. These values leave out spin–orbit coupling, which narrows the ground state's gap by 0.20 eV. Unless it is said below, a deep level stays put while those edges move, so its depth changes by that edge's shift.", "The level (0/−1) is shallow: no deeper state of its hole was found by a search that began in PBEsol, and a hydrogen-like model with a calculated band mass of 0.31 free-electron masses binds it by roughly 0.026 eV.", "At a charge of −1, it has 1 Ga at 1.92 Å and 3 Cd at 2.22 Å, where Se had 1 Ga at 2.46 Å and 3 Cd at 2.68 Å.", "These energies put the crystal 13 meV per atom above its competing phases of other formulas, which is within the functional's error, so it is taken as level with them, which narrows the chemical potentials' range or fixes them.", "With the Fermi level at the valence-band top, the formation energy is 4.49 eV at a charge of +1. By these runs that charge is never stable, and in a larger cell the defect may not keep it."]}, "run_times": {"this_property": ["Our DFT code, r²SCAN single point, 2 runs (4 atoms): 6 s (108 k-points) and 8 s (392 k-points) on 4 vCPUs (AMD EPYC).", "Our DFT code, r²SCAN single point with band energies, 4 runs (4 atoms, 196 k-points): from 7 s (bands at 21 k-points) to 24 s (bands at 150 k-points) on 4 vCPUs (AMD EPYC), summing to 47 s.", "Our DFT code, HSE06 single point with band energies (4 atoms, 196 k-points, bands at 3 k-points): 65 s on 16 vCPUs (AMD EPYC).", "Our DFT code, r²SCAN single point with band energies (4 atoms, 196 k-points, bands at 4 k-points): 8 s on 4 vCPUs (AMD EPYC).", "Our DFT code, r²SCAN DFPT Γ-point phonons, permittivity and Born charges with their ground state (4 atoms, 392 k-points, further k-points of its own for the field's response): 49 s on 16 vCPUs (AMD EPYC).", "pydefect, finite-size charge corrections, 9 runs: 2 to 3 s each on 4 vCPUs (AMD EPYC), summing to 19 s.", "Its runs, timed or not, include those on the perfect crystal, and any on an element, but not those behind its hull of competing phases."]}}